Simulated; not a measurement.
{"formula": "Sr2HgOsO6", "space_group": "R3", "property": "effective masses", "method": {"name": "r²SCAN without spin–orbit coupling or phonons, as the bare bands' conductivity masses, averaged over each edge's carriers at 300 K", "program": "The DFT code and BoltzTraP2 26.3.1"}, "notes": ["A carrier's mass is the harmonic mean over directions.", "The distance to the next band is the least at one k-point, among the states within 0.1 eV of the edge.", "The masses are averaged over magnetic domains.", "Spin–orbit coupling on its heavy atoms can change the masses markedly.", "The moments are held in their order, which a real crystal may have lost at 300 K. Another order, even of nearly the same energy, can halve or double a heavy mass.", "Values are capped at 50 mₑ. A heavier mass is only rough, and the interpolation's noise can make it far too light.", "The magnetic cell is 4 times as large as the crystal's primitive cell. That folds the bands, so the next band can be the same one, brought from another wavevector.", "The remaining notes are on the crystal's structure and ground state.", "The magnetic orders were compared without spin–orbit coupling, which is strong on Os, and can change which is lowest.", "r²SCAN can choose the wrong magnetic order, or give one to a crystal that really has none."], "caution": "Some of these results are doubtful; see the notes after them.", "values": {"electron_mass_mₑ": 9.3, "electron_masses_by_direction_mₑ": {"in the ab plane": 6.4, "along c": "over 50"}, "electron_density_of_states_mass_mₑ": 11, "effective_density_of_conduction_states_at_300_K_per_cm3": 8.6e+20, "distance_to_the_next_conduction_band_of_its_spin_eV": 0.03, "hole_mass_mₑ": 13, "hole_masses_by_direction_mₑ": {"in the ab plane": 12, "along c": 16}, "hole_density_of_states_mass_mₑ": 10, "effective_density_of_valence_states_at_300_K_per_cm3": 8.1e+20, "distance_to_the_next_valence_band_of_its_spin_eV": 0.01}, "structure": {"cell": {"a": 5.928, "c": 16.236}, "sites": [["Sr", "3a", 0, 0, 0], ["Sr", "3a", 0, 0, 0.4896], ["Hg", "3a", 0, 0, 0.2134], ["Os", "3a", 0, 0, 0.7975], ["O", "9b", -0.0086, 0.2666, 0.7413], ["O", "9b", 0.0708, 0.6571, 0.5449]], "relaxed_in": "r²SCAN", "starting_structure": "a calculated one from the Alexandria database"}, "ground_state": {"method": "r²SCAN", "program": "dft", "energy_above_hull_meV_per_atom": 91, "magnetic_order": "antiferromagnetic"}, "notes_on_the_results": {"notes": ["Electrons: 6.40 mₑ in the ab plane and 89 along c, with a harmonic mean of 9.27. Their density-of-states mass, with all bands and valleys, is 10.5 mₑ. At the edge's own wavevector, the next band of its spin lies 0.18 eV higher. Among the states within 0.1 eV of the edge, that vertical distance falls to about 0.03 eV.", "The gap of these bands, 0.34 eV, is well under HSE06's, 1.39, but HSE06 can overstate the gaps of such compounds, so either may be the nearer.", "The real crystal may be a metal, without these band edges.", "The remaining notes are on the crystal's structure and ground state.", "In its magnetic order, a distortion strains the crystal by up to 0.9% and shifts atoms by up to 0.08 Å, which is averaged out in the structure that is given.", "The ground state's band edges weren't searched for again with spin–orbit coupling, so its gap with that may be too wide.", "Without a U, the gap in r²SCAN of a compound with moments on an open d shell can be several times too narrow."], "on_the_method": {"known_error": "We have no test on magnets or on bands as narrow as its electrons' and holes', whose masses depend strongly on the functional, and whose real carriers often hop as small polarons."}}, "run_times": {"this_property": ["r²SCAN single point with band energies, 5 runs (40 atoms, 128 k-points, spin-polarised): from 71 s (bands at 2 k-points) to 15 min (bands at 320 k-points) on 16 vCPUs, summing to 35 min.", "BoltzTraP2, band interpolation and Boltzmann transport (40 atoms, 14 bands, 294 irreducible k-points): 3 s on 4 vCPUs (AMD EPYC).", "Together these used 9.3 vCPU-hours."]}}